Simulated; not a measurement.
{"formula": "AgBiGeTe3", "space_group": "Imm2", "property": "Bader charges", "method": {"name": "r²SCAN+rVV10, with Bader's analysis of the density", "program": "our DFT code", "known_error": "In our tests on over 100 crystals, our DFT code's and VASP's mean charges of an element differed by 0.01 e in the median, and by about 0.3 e at most, in perchlorates, where our DFT code's match a calculation with all the electrons."}, "notes": ["Sites are numbered by element in the order of the structure's list, and are given only where an element's atoms differ by 0.05 e or more.", "A Bader charge is not an oxidation state: in a salt it's usually smaller, and in an alloy it also counts how the atoms share the space.", "Our own script averages the atoms' charges, and gives any maximum of the density on a bond between two like atoms of a non-metal or metalloid to those atoms.", "Electrons between the atoms, as in an electride, count as an atom's unless the density has a maximum there.", "The values leave out spin–orbit coupling.", "The remaining notes are on the crystal's structure and ground state.", "r²SCAN+rVV10 puts Cu's and Ag's filled d levels too high, so such a compound's gap is typically 0.6 to 1.1 eV too narrow, and can close."], "structure": {"cell": {"a": 4.314, "b": 6.062, "c": 12.947}, "sites": [["Ag", "2a", 0, 0, 0], ["Bi", "2a", 0, 0, 0.3374], ["Ge", "2a", 0, 0, 0.6757], ["Te", "2b", 0, 0.5, 0.016], ["Te", "2b", 0, 0.5, 0.3364], ["Te", "2b", 0, 0.5, 0.6652]], "relaxed_in": "r²SCAN+rVV10", "starting_structure": "a calculated one from the Materials Project"}, "values": {"mean_charges_e": {"Ag": 0.23, "Bi": 0.75, "Ge": 0.45, "Te": -0.47}, "charges_of_unlike_sites_e": {"Te1": -0.51, "Te2": -0.47, "Te3": -0.44}, "mean_basin_volumes_Å3": {"Ag": 21.3, "Bi": 26.1, "Ge": 20.6, "Te": 33.8}}, "ground_state": {"method": "r²SCAN+rVV10", "program": "our DFT code", "energy_above_hull_meV_per_atom": 63, "magnetic_order": "none"}, "notes_on_the_results": {"notes": ["The remaining notes are on the crystal's structure and ground state.", "Spin–orbit coupling takes the ground state's density of states at the Fermi level from 0.03 to 0.06 per eV per atom."]}, "run_times": {"this_property": ["Our DFT code, r²SCAN+rVV10 single point with Bader charges (6 atoms, 540 k-points): 37 s on 4 vCPUs (AMD EPYC)."]}}